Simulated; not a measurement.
{"material": "amorphous SiO₂/largely crystalline HfO₂ with an oxide layer of 75% In and 25% Ge", "family": "dipole layers between amorphous silica and largely crystalline hafnia", "design": {"dopant": "Ge", "codopant": "In", "share": 75}, "added_cations_1e14_per_cm2": {"Ge": 1.81, "In": 5.44}, "method": "Learned potentials made this structure. NEP89 quenched the two films, and PET-MAD relaxed them, and then, with every mass set to 25 u, melted the middle of the stack at 5000 K, held it at 3200 K for 4.5 ps, cooled it to 1400 K in 9 ps and then to 100 K, and relaxed it. r²SCAN at 500 eV (PAW, Γ point, dipole correction) then relaxed it for up to 12 steps, towards 0.12 eV/Å. Atoms tagged 0 stayed where the potentials put them, and those tagged 2 moved as one body. The undoped stacks' and crystalline oxides' values were calculated beforehand in the DFT code, with the same PAW files. A threshold shift is the vacuum step of a blank, which is the same stack with a layer of HfO₂, less this stack's.", "check_against_measurements": "This method missed its check: for six elements, differences between mean shifts were 0.32 V off, where 0.25 was allowed and predicting no change gives 0.44. That supports a large change's direction, and not its size. The other quantities are unchecked. No measured shift was compared for Ge. No measured shift was compared for In.", "limits": "There is no silicon channel, gate metal or fixed charge, and the layer was put at the interface by hand. The potentials have no explicit long-range electrostatics. PET-MAD's energies favour large dipoles more than r²SCAN's do, so it probably exaggerates differences between layers. The slab's free faces can set its gap. The melt's height is fixed by an assumed volume for each oxide, which the added thickness mostly repeats.", "note": "This is one small glass. Its step scatters from glass to glass by 0.6 to 1.2 V, depending on the layer, so only the mean of many is a prediction. A state's shares are as the DFT code divides it among the atoms, and another division would give other shares.", "zero_of_the_shifts": "The blank only adds HfO₂ to HfO₂, which should shift nothing, yet its vacuum step lies 0.26 ± 0.05 V from that of the stack with no layer, for an unknown cause. So the zero of these shifts is unsure by about that much, and those from the blank were mostly more negative than the measured ones. This layer's mean shift is negative from the blank and positive from the stack with no layer, so the calculation doesn't show which way it moves a threshold.", "threshold_shift_of_all_cells_V": {"mean": -0.143, "standard_error": 0.076, "cells": 127, "mean_from_the_stack_with_no_layer": 0.118}, "r2SCAN": {"vacuum_step_hafnia_less_silica_eV": -0.501, "slab_gap_eV": 2.757, "highest_filled_state_shares": {"O": 0.94, "Si": 0.0, "Hf": 0.05, "In": 0.0, "Ge": 0.0}, "lowest_empty_state_shares": {"O": 0.57, "Si": 0.04, "Hf": 0.02, "In": 0.35, "Ge": 0.03}, "threshold_shift_V": -1.126, "largest_force_left_eV_per_angstrom": 0.109, "dopants": {"Ge": {"effective_coordination_number": 4.1, "oxygen_bond_angstrom": 1.797, "share_of_its_oxygens_on_Si": 0.11, "share_of_its_oxygens_on_Hf": 0.78}, "In": {"effective_coordination_number": 4.53, "oxygen_bond_angstrom": 2.114, "share_of_its_oxygens_on_Si": 0.55, "share_of_its_oxygens_on_Hf": 0.35}}, "Si_O_Si_bridges": 43, "oxygens_on_one_Si": 11, "O_O_bonds": 0}, "structure_from_the_learned_potentials": {"cell_angstrom": [10.5, 10.5, 29.0], "elements": "O O O Si O Si Si Si O O O O O O Si O Si Si O O O O O O Si O Si O O Si Si Si O Si O O O Si Si O O O O O O O O Si O O O Si O Si O O O O O O Si O Si O Si O Si O Si O Si O O O O O O O Hf O O O O O O Hf Hf Hf O Hf O Hf O O Hf O O O O O O O O O O Hf O O Hf O O O O Hf O Hf Hf O O O O Hf O Hf O O Hf O O O Hf Hf O O Hf Hf Hf Hf O Hf Hf O O Hf In O In O O O In O O Ge Ge O O O O In O In In O O", "tags": "101000111111111001111000110001010101111100111011101011100000001001110000112112112122122211111222121211211222112211112222212112211111212222212221111111111111111111111", "positions_angstrom": [[6.259, 6.171, 13.662], [4.009, 0.845, 5.837], [8.003, 0.401, 10.635], [4.506, 9.771, 5.952], [3.148, 3.468, 6.305], [2.521, 4.906, 6.901], [3.731, 5.028, 9.85], [8.962, 4.257, 10.034], [0.752, 9.412, 17.828], [1.071, 5.474, 13.029], [3.282, 1.793, 14.697], [3.066, 9.883, 11.331], [2.504, 5.504, 10.802], [8.207, 9.155, 12.514], [7.493, 0.066, 12.141], [4.399, 2.02, 8.197], [7.486, 9.611, 6.144], [4.98, 2.21, 9.665], [7.144, 7.2, 11.158], [4.477, 1.198, 10.759], [0.572, 9.76, 12.44], [7.993, 0.663, 6.002], [10.472, 0.589, 6.387], [8.596, 8.468, 5.729], [8.546, 7.904, 11.558], [9.398, 6.902, 12.483], [9.773, 7.464, 6.285], [3.448, 8.718, 5.241], [9.188, 4.302, 8.415], [4.696, 10.124, 11.207], [3.411, 1.947, 6.9], [10.057, 5.426, 12.47], [0.634, 7.739, 5.396], [8.111, 1.709, 9.694], [2.069, 1.305, 7.558], [4.861, 8.234, 11.593], [2.334, 7.69, 12.496], [4.021, 0.375, 15.167], [2.397, 6.071, 12.328], [7.512, 4.771, 10.481], [2.666, 6.396, 6.193], [0.243, 10.16, 8.782], [9.167, 8.359, 10.152], [4.31, 3.585, 10.21], [5.776, 2.476, 18.139], [9.349, 5.873, 6.212], [5.678, 9.738, 9.893], [1.739, 9.016, 11.648], [1.217, 8.288, 10.239], [8.902, 1.745, 8.281], [6.594, 2.265, 9.504], [9.834, 4.478, 6.926], [4.991, 5.823, 10.632], [9.515, 3.682, 14.965], [9.034, 2.72, 10.547], [1.863, 9.152, 7.081], [10.144, 7.732, 7.862], [6.03, 9.548, 5.371], [9.42, 3.087, 6.121], [0.948, 4.583, 7.075], [9.185, 1.55, 6.68], [3.348, 5.159, 8.258], [5.678, 7.296, 10.527], [7.209, 9.273, 7.706], [2.166, 7.961, 5.967], [10.425, 2.329, 14.752], [10.47, 8.608, 9.233], [10.114, 5.002, 10.907], [1.078, 0.036, 7.443], [4.611, 9.432, 7.55], [5.838, 8.989, 8.504], [5.655, 7.423, 8.893], [3.225, 5.777, 17.609], [0.724, 2.701, 17.879], [1.746, 4.265, 23.707], [5.658, 3.223, 13.299], [2.728, 7.834, 16.231], [4.185, 0.756, 23.756], [4.59, 4.218, 18.245], [3.071, 7.923, 19.18], [1.781, 2.518, 21.75], [2.999, 0.596, 19.362], [1.745, 0.764, 23.703], [6.998, 7.759, 23.707], [8.756, 5.89, 18.903], [5.623, 4.259, 22.233], [0.374, 4.261, 22.231], [8.291, 6.008, 23.331], [5.376, 4.532, 15.97], [1.596, 5.96, 16.276], [8.121, 1.068, 13.271], [7.0, 6.069, 19.619], [3.312, 2.584, 17.738], [4.188, 4.258, 23.757], [5.622, 0.757, 22.234], [9.436, 0.76, 23.759], [8.062, 8.49, 18.308], [1.783, 9.509, 21.749], [5.962, 4.305, 19.997], [9.438, 4.26, 23.757], [3.157, 4.279, 19.706], [5.192, 7.366, 15.681], [9.754, 2.512, 21.941], [5.656, 6.126, 18.098], [0.778, 5.999, 18.053], [8.289, 9.507, 23.332], [9.759, 9.513, 21.943], [4.506, 2.507, 21.944], [4.381, 7.674, 17.617], [8.403, 3.272, 18.635], [7.033, 6.01, 21.748], [9.757, 6.01, 21.938], [6.052, 7.758, 20.182], [4.537, 0.841, 18.117], [0.728, 7.73, 20.184], [9.925, 4.365, 18.289], [8.288, 2.509, 23.334], [4.508, 9.506, 21.941], [7.034, 9.504, 21.75], [6.997, 4.262, 23.704], [1.747, 7.758, 23.701], [6.937, 9.545, 19.542], [1.784, 6.006, 21.745], [1.893, 2.464, 19.506], [1.156, 0.006, 15.294], [4.508, 6.007, 21.941], [0.372, 0.763, 22.234], [0.324, 7.665, 15.834], [7.846, 6.515, 15.983], [0.657, 0.812, 20.149], [8.91, 8.082, 16.582], [7.147, 2.254, 19.644], [9.439, 7.758, 23.753], [2.278, 4.254, 15.459], [0.374, 7.759, 22.229], [5.626, 7.757, 22.234], [3.038, 6.007, 23.329], [3.038, 2.509, 23.332], [4.188, 7.757, 23.757], [2.023, 6.142, 19.612], [3.039, 9.506, 23.331], [7.031, 2.508, 21.751], [6.994, 0.758, 23.704], [1.585, 9.552, 19.637], [6.798, 2.004, 14.634], [8.158, 0.596, 19.527], [6.419, 4.742, 12.149], [5.496, 0.88, 15.72], [8.781, 9.596, 15.441], [9.266, 4.453, 13.494], [1.639, 2.19, 16.044], [10.225, 4.671, 16.096], [5.39, 9.42, 18.094], [1.463, 9.099, 16.278], [6.3, 5.973, 15.455], [3.33, 10.443, 16.617], [5.897, 10.456, 12.35], [8.042, 3.321, 15.487], [3.657, 5.697, 13.285], [9.979, 0.099, 14.044], [3.984, 9.669, 14.131], [4.543, 7.754, 13.688], [4.015, 3.836, 14.455], [5.632, 0.714, 20.037], [0.566, 4.232, 20.034]]}, "structure_after_r2SCAN": {"cell_angstrom": [10.5, 10.5, 29.0], "elements": "O O O Si O Si Si Si O O O O O O Si O Si Si O O O O O O Si O Si O O Si Si Si O Si O O O Si Si O O O O O O O O Si O O O Si O Si O O O O O O Si O Si O Si O Si O Si O Si O O O O O O O Hf O O O O O O Hf Hf Hf O Hf O Hf O O Hf O O O O O O O O O O Hf O O Hf O O O O Hf O Hf Hf O O O O Hf O Hf O O Hf O O O Hf Hf O O Hf Hf Hf Hf O Hf Hf O O Hf In O In O O O In O O Ge Ge O O O O In O In In O O", "tags": "101000111111111001111000110001010101111100111011101011100000001001110000112112112122122211111222121211211222112211112222212112211111212222212221111111111111111111111", "positions_angstrom": [[6.33, 5.961, 13.488], [4.009, 0.845, 5.837], [8.06, 0.368, 10.615], [4.506, 9.771, 5.952], [3.148, 3.468, 6.305], [2.521, 4.906, 6.901], [3.746, 4.989, 9.838], [8.968, 4.252, 9.998], [0.781, 9.019, 17.404], [1.054, 5.406, 12.998], [3.368, 1.593, 14.35], [3.077, 9.774, 11.158], [2.488, 5.38, 10.781], [8.181, 9.107, 12.481], [7.494, 0.032, 12.103], [4.399, 2.02, 8.197], [7.486, 9.611, 6.144], [4.969, 2.159, 9.676], [7.198, 7.14, 11.086], [4.422, 1.172, 10.771], [0.555, 9.668, 12.221], [7.993, 0.663, 6.002], [10.472, 0.589, 6.387], [8.596, 8.468, 5.729], [8.564, 7.87, 11.529], [9.418, 6.882, 12.468], [9.773, 7.464, 6.285], [3.448, 8.718, 5.241], [9.188, 4.302, 8.415], [4.695, 10.08, 11.179], [3.411, 1.947, 6.9], [10.054, 5.406, 12.394], [0.634, 7.739, 5.396], [8.118, 1.689, 9.699], [2.069, 1.305, 7.558], [4.935, 8.209, 11.548], [2.314, 7.608, 12.372], [4.048, 0.183, 14.858], [2.375, 6.002, 12.276], [7.491, 4.764, 10.317], [2.666, 6.396, 6.193], [0.243, 10.16, 8.782], [9.205, 8.356, 10.149], [4.355, 3.563, 10.206], [5.939, 2.24, 17.687], [9.349, 5.873, 6.212], [5.694, 9.787, 9.857], [1.761, 8.919, 11.505], [1.272, 8.179, 10.095], [8.902, 1.745, 8.281], [6.586, 2.202, 9.533], [9.834, 4.478, 6.926], [4.975, 5.801, 10.616], [9.589, 3.513, 14.68], [9.014, 2.729, 10.555], [1.863, 9.152, 7.081], [10.144, 7.732, 7.862], [6.03, 9.548, 5.371], [9.42, 3.087, 6.121], [0.948, 4.583, 7.075], [9.185, 1.55, 6.68], [3.348, 5.159, 8.258], [5.717, 7.235, 10.506], [7.209, 9.273, 7.706], [2.166, 7.961, 5.967], [10.478, 2.168, 14.398], [10.483, 8.599, 9.209], [10.113, 5.044, 10.821], [1.078, 0.036, 7.443], [4.611, 9.432, 7.55], [5.838, 8.989, 8.504], [5.655, 7.423, 8.893], [3.4, 5.568, 17.269], [0.823, 2.456, 17.49], [1.861, 4.018, 23.263], [5.753, 2.998, 13.078], [2.956, 7.632, 15.896], [4.3, 0.509, 23.313], [4.729, 3.971, 17.877], [3.172, 7.713, 18.819], [1.896, 2.271, 21.306], [3.092, 0.33, 18.945], [1.86, 0.518, 23.259], [7.113, 7.512, 23.264], [8.968, 5.696, 18.531], [5.738, 4.012, 21.79], [0.49, 4.014, 21.787], [8.406, 5.761, 22.887], [5.52, 4.286, 15.647], [1.782, 5.778, 15.867], [8.13, 0.998, 13.243], [7.188, 5.842, 19.192], [3.446, 2.346, 17.385], [4.303, 4.011, 23.314], [5.737, 0.51, 21.791], [9.551, 0.514, 23.315], [8.178, 8.137, 18.034], [1.898, 9.262, 21.305], [6.09, 4.08, 19.571], [9.554, 4.013, 23.313], [3.284, 4.035, 19.32], [5.439, 7.216, 15.478], [9.869, 2.266, 21.497], [5.901, 5.834, 17.632], [0.925, 5.819, 17.615], [8.404, 9.26, 22.889], [9.874, 9.266, 21.5], [4.621, 2.26, 21.5], [4.584, 7.423, 17.374], [8.532, 3.126, 18.303], [7.148, 5.763, 21.304], [9.872, 5.763, 21.494], [6.069, 7.487, 19.698], [4.668, 0.613, 17.733], [0.822, 7.476, 19.749], [10.071, 4.17, 17.876], [8.403, 2.263, 22.89], [4.623, 9.26, 21.497], [7.149, 9.257, 21.306], [7.112, 4.015, 23.26], [1.862, 7.511, 23.257], [7.051, 9.302, 19.13], [1.899, 5.759, 21.301], [2.015, 2.205, 19.096], [1.227, -0.155, 14.986], [4.623, 5.76, 21.497], [0.487, 0.516, 21.79], [0.572, 7.453, 15.336], [8.084, 6.303, 15.696], [0.751, 0.563, 19.703], [9.224, 7.828, 16.375], [7.28, 2.024, 19.209], [9.554, 7.511, 23.31], [2.391, 3.992, 15.168], [0.49, 7.512, 21.785], [5.741, 7.51, 21.79], [3.154, 5.76, 22.886], [3.153, 2.262, 22.888], [4.303, 7.51, 23.314], [2.145, 5.895, 19.2], [3.154, 9.259, 22.888], [7.146, 2.261, 21.307], [7.11, 0.511, 23.26], [1.67, 9.295, 19.21], [6.806, 1.934, 14.622], [8.248, 0.358, 18.991], [6.521, 4.555, 12.018], [5.497, 0.647, 15.503], [8.946, 9.352, 15.302], [9.222, 4.326, 13.261], [1.706, 1.972, 15.666], [10.38, 4.498, 15.73], [5.525, 9.218, 17.685], [1.674, 8.904, 15.888], [6.49, 5.777, 15.284], [3.325, 10.214, 16.284], [5.905, 10.456, 12.296], [8.168, 3.188, 15.346], [3.622, 5.643, 13.255], [9.982, -0.047, 13.858], [3.992, 9.486, 13.825], [4.645, 7.576, 13.59], [4.104, 3.644, 14.157], [5.739, 0.5, 19.617], [0.708, 4.022, 19.601]]}, "run_times": ["melt and quench of 2 cells with the learned potential PET-MAD, 64 runs (165 atoms): 2,403 to 6,592 s each on 4 vCPUs (AMD EPYC, Intel Xeon).", "r²SCAN relaxation, 128 runs (165 atoms): 144 to 1,420 s each on 16 vCPUs (AMD EPYC, Intel Xeon).", "HSE06 single point, 4 runs (165 atoms): 436 to 690 s each on 16 vCPUs (AMD EPYC, Intel Xeon)."]}